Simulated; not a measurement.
{"formula": "Fe6Co5Ir", "space_group": "Immm", "property": "magnetic ground state among collinear orders", "method": {"name": "r²SCAN", "program": "dft", "known_error": "On metals of V to Ni other than oxides and halides in our tests, it told rightly whether a magnet has a net moment or is an antiferromagnet in 82 of 96, made strong magnets' net moments 14% too large on average, and gave moments to 13 of 22 that have no magnetic order. Its competing phases and elements may have used any of our builds. Put on one zero, their energies agreed within 0.13 meV per atom in nine of ten, but about one magnetic run in fifty ended in another state."}, "notes": ["The moments are spins alone, and a site's is that within a sphere whose radius is about 0.4 of its atom's shortest bond.", "A label such as Fe1 counts that element's sites, in the structure's order.", "The values with spin–orbit coupling rest on a further run, with no atom moved and the spins started along c. All the others leave it out.", "Moments that are too large can reverse the polarisation's sign, as they do in iron.", "r²SCAN puts the magnetic metals Cr, Fe and Co too low in energy beside many of their compounds, so one that has been made can seem unstable, most of all where that element is among its competing phases.", "In our tests r²SCAN made most magnetic metals' net moments too large, a few by over half. A weak moment can be several times too large, and even a large one may not be real.", "The magnetic orders were compared without spin–orbit coupling, which is strong on Ir, and can change which is lowest."], "caution": "Some of these results are doubtful; see the notes after them.", "values": {"magnetic_order": "ferromagnetic", "kind_of_order_is_decided_in_this_method": true, "net_moment_μB_per_formula_unit": 28.45, "magnetisation_T": 2.33, "site_moments_μB": {"Fe1": 3.15, "Fe2": 3.14, "Co1": 1.99, "Co2": 1.98, "Co3": 2.0, "Ir": 0.87}, "spin_polarisation_at_fermi_level_percent": -34, "with_spin_orbit": {"sizes_of_spin_moments_μB": {"Fe": 3.13, "Co": 1.98, "Ir": 0.84}, "net_spin_moment_μB_per_formula_unit": 28.31}, "without_it_on_the_same_k_points": {"sizes_of_spin_moments_μB": {"Fe": 3.14, "Co": 1.98, "Ir": 0.86}, "net_spin_moment_μB_per_formula_unit": 28.36}, "list_of_orders": [{"order": "parallel spins", "energy_meV_per_magnetic_atom": 0}, {"order": "spins opposed in all of the Co3–Fe2 pairs at 2.44 Å, none of the Co1–Fe1 pairs at 2.45 Å, none of the Co2–Fe1 pairs at 2.46 Å and 1/3 of the Co2–Fe2 pairs at 2.47 Å", "energy_meV_per_magnetic_atom": 192}, {"order": "spins opposed in none of the Co3–Fe2 pairs at 2.44 Å, half of the Co1–Fe1 pairs at 2.45 Å, none of the Co2–Fe1 pairs at 2.46 Å and 1/3 of the Co2–Fe2 pairs at 2.47 Å", "energy_meV_per_magnetic_atom": 230}]}, "structure": {"cell": {"a": 4.064, "b": 5.75, "c": 12.185}, "sites": [["Fe", "4g", 0, 0.2391, 0], ["Fe", "8l", 0, 0.2553, 0.3296], ["Co", "2b", 0, 0.5, 0.5], ["Co", "4i", 0, 0, 0.1675], ["Co", "4j", 0.5, 0, 0.3345], ["Ir", "2c", 0.5, 0.5, 0]], "relaxed_in": "r²SCAN", "starting_structure": "a calculated one from the Alexandria database"}, "ground_state": {"method": "r²SCAN", "program": "dft", "energy_above_hull_meV_per_atom": 8}, "notes_on_the_results": {"notes": ["By their coarse meshes of k-points, the list's energies can be several meV off.", "The polarisation is averaged over about 0.1 eV, and is negative since it favours the minority spin.", "This is the lowest state found from 36 collinear starts. The list's distances and energies, per Fe or Co atom, are from rougher runs with fewer k-points, on the structure relaxed from parallel spins. With the two compared states relaxed and with the full k-points, the best other state lies 176 meV per Fe or Co atom higher. The list leaves out further states, from +256 up."]}}